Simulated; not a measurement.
{"material": "amorphous La₀.₉Zr₀.₁O₀.₉₄N₀.₄ on GaN", "family": "amorphous insulators on GaN and silicon carbide", "design": {"channel": "GaN", "host": "La", "guest": "Zr", "share": 0.1, "nitrogen": 0.3}, "what": "one cell of amorphous La₀.₉Zr₀.₁O₀.₉₄N₀.₄", "formula": "La36Zr4N16O38", "method": "Quenched from the melt with the learned potential PET-MAD, which also gave the vibrations, and relaxed with its cell in r²SCAN (our DFT code). The gap with vibrations is from one snapshot, so its difference from the gap at rest is noisy. A gap is at Γ. It passes over one filled level for every 20 anions, and up to as many empty ones that are spread over fewer than ten atoms. The optical permittivity is from r²SCAN in VASP.", "check_against_measurements": {"summary": "Barriers for holes were compared with 18 photoemission values from three groups, mostly of simple oxides on GaN. A change of insulator within one group's values was 0.63 eV off, against 1.03 eV for predicting no change, but among the metal oxides alone it was hardly better than predicting no change. Barriers for electrons failed the same check (1.6 eV off, no better than no change), and oxynitrides, the interface's own dipole and the other properties are unchecked.", "properties": {"barrier for holes": {"bar": "missed, with an error in a change of 0.63 eV, where 0.5 was allowed and predicting no change gives 1.03", "least_change_taken_as_resolved": "0.65 eV"}}, "failed": {"barrier for electrons": "an error in a change of 1.63 eV, against a bar of 0.50 and 1.60 for predicting no change"}}, "known_limit": "Against 12 measured cases on GaN and SiC, ten of this method's conduction edges were within about 0.8 eV, as often high as low. MgO's was about 3 eV too low, and that of an oxide of Al and Ti 1.5 eV too high. So a change in the barrier for electrons between insulators was no better than predicting none.", "caveats": ["By our own rule, a cell is partly crystallised if its cations' strongest Bragg peak is over half a perfect crystal's. Glassy ones have 0.15 to 0.4 of it, and some lie between.", "The hybrid's gaps of these glasses can miss those of real films by about 2 eV either way. Silica's is 9.9 eV against a measured 8.9 (Afanas'ev and Stesmans, 2000), and MgO's barriers on GaN are 2.3 eV for holes and 0.1 for electrons, against a measured 1.2 and 2.8 (Supardan and colleagues, 2019)."], "quench_ps": 14.1, "partly_crystallised": false, "density_g_cm3": 5.729, "optical_permittivity_zz": 4.874, "gap_ev": {"r2scan": 2.02, "hse06": 2.721, "dielectric_dependent_pbe0": 3.136, "dielectric_dependent_pbe0_with_vibrations": 3.058}, "cations": {"La": {"anions_around": 5.556, "median_bond_angstrom": 2.459}, "Zr": {"anions_around": 5.0, "median_bond_angstrom": 2.074}}, "largest_force_left_ev_angstrom": 0.051, "structure_from_learned_potential": {"lattice_angstrom": [[12.138, 0.0, 0.0], [0.0, 12.138, 0.0], [0.0, 0.0, 12.138]], "sites_fractional": [["La", 0.4883, 0.8164, 0.952], ["O", 0.0107, 0.5875, 0.6773], ["La", 0.6885, 0.7236, 0.7946], ["La", 0.4715, 0.0818, 0.0849], ["O", 0.1085, 0.7644, 0.1813], ["La", 0.9746, 0.9102, 0.1637], ["La", 0.5838, 0.514, 0.3023], ["O", 0.8249, 0.8645, 0.8206], ["O", 0.1256, 0.3775, 0.7411], ["La", 0.9935, 0.4655, 0.8616], ["O", 0.6706, 0.9124, 0.3348], ["O", 0.3234, 0.696, 0.0293], ["O", 0.8234, 0.1031, 0.7939], ["La", 0.7558, 0.9892, 0.6543], ["O", 0.6494, 0.1621, 0.9788], ["La", 0.2394, 0.2973, 0.8747], ["O", 0.8801, 0.3936, 0.4863], ["La", 0.0092, 0.2978, 0.5968], ["O", 0.8487, 0.1155, 0.1939], ["N", 0.8223, 0.1045, 0.4842], ["O", 0.5044, 0.2486, 0.1683], ["La", 0.8319, 0.5278, 0.6322], ["N", 0.6376, 0.1536, 0.3382], ["La", 0.4629, 0.2678, 0.3519], ["La", 0.4129, 0.3906, 0.0844], ["La", 0.5094, 0.1621, 0.8061], ["O", 0.5954, 0.9614, 0.8218], ["La", 0.5006, 0.6875, 0.5596], ["N", 0.1468, 0.0303, 0.1642], ["N", 0.1075, 0.6234, 0.9071], ["O", 0.7637, 0.6089, 0.2075], ["La", 0.2711, 0.6947, 0.8435], ["N", 0.0782, 0.5359, 0.2848], ["N", 0.4197, 0.8612, 0.5415], ["La", 0.2306, 0.87, 0.58], ["O", 0.8967, 0.6408, 0.4457], ["N", 0.3779, 0.4224, 0.2672], ["N", 0.1657, 0.8664, 0.7959], ["Zr", 0.2213, 0.063, 0.3214], ["La", 0.7048, 0.264, 0.1506], ["O", 0.8366, 0.3664, 0.0116], ["Zr", 0.7706, 0.0503, 0.3293], ["La", 0.6673, 0.7837, 0.1822], ["O", 0.9022, 0.8995, 0.3467], ["O", 0.9496, 0.918, 0.6321], ["La", 0.2698, 0.8668, 0.146], ["O", 0.1493, 0.126, 0.8986], ["O", 0.0896, 0.1222, 0.643], ["La", 0.16, 0.58, 0.095], ["O", 0.6205, 0.2952, 0.7247], ["N", 0.601, 0.6825, 0.3899], ["N", 0.8356, 0.6028, 0.8374], ["La", 0.5011, 0.9834, 0.4086], ["N", 0.1886, 0.3762, 0.0466], ["O", 0.587, 0.9267, 0.0733], ["O", 0.2046, 0.3706, 0.5154], ["O", 0.6348, 0.5766, 0.6652], ["La", 0.0002, 0.0255, 0.7942], ["N", 0.8856, 0.3661, 0.7227], ["La", 0.1859, 0.5286, 0.6163], ["N", 0.1658, 0.9275, 0.4039], ["N", 0.3545, 0.0317, 0.7248], ["O", 0.3777, 0.2857, 0.7151], ["N", 0.3504, 0.9485, 0.9859], ["La", 0.1879, 0.3785, 0.3199], ["La", 0.8878, 0.4959, 0.3203], ["N", 0.1251, 0.1839, 0.3836], ["La", 0.7628, 0.7753, 0.4474], ["La", 0.7199, 0.2737, 0.4811], ["O", 0.3842, 0.9958, 0.2435], ["La", 0.7697, 0.2776, 0.8455], ["O", 0.4696, 0.7735, 0.7648], ["La", 0.9818, 0.7406, 0.7929], ["La", 0.7483, 0.5448, 0.027], ["Zr", 0.2562, 0.9962, 0.8585], ["O", 0.19, 0.6966, 0.5197], ["La", 0.0716, 0.717, 0.3721], ["O", 0.4032, 0.2221, 0.9532], ["O", 0.5494, 0.3913, 0.4777], ["O", 0.5732, 0.0452, 0.5969], ["O", 0.6343, 0.6988, 0.9913], ["O", 0.7267, 0.3789, 0.3078], ["La", 0.0034, 0.0253, 0.4779], ["O", 0.5985, 0.4519, 0.1041], ["O", 0.8107, 0.856, 0.0986], ["O", 0.6627, 0.8153, 0.6126], ["La", 0.4999, 0.4278, 0.6609], ["La", 0.7537, 0.9875, 0.9633], ["La", 0.2662, 0.1902, 0.5861], ["O", 0.3559, 0.5679, 0.6903], ["Zr", 0.4861, 0.9295, 0.6839], ["O", 0.9527, 0.0297, 0.9911], ["O", 0.3593, 0.1256, 0.4329], ["La", 0.0515, 0.1646, 0.0801]]}, "structure_after_r2scan": {"lattice_angstrom": [[12.407, 0.04, 0.446], [0.04, 12.403, 0.063], [0.446, 0.063, 11.691]], "sites_fractional": [["La", 0.4838, 0.8153, 0.956], ["O", 0.0197, 0.5754, 0.6599], ["La", 0.6888, 0.7273, 0.7904], ["La", 0.4759, 0.0816, 0.0788], ["O", 0.1105, 0.7545, 0.2031], ["La", 0.9766, 0.8826, 0.1524], ["La", 0.5878, 0.5124, 0.3059], ["O", 0.8215, 0.8659, 0.8076], ["O", 0.1372, 0.37, 0.7453], ["La", 0.9972, 0.462, 0.8567], ["O", 0.6641, 0.9178, 0.3371], ["O", 0.3152, 0.7018, 0.0235], ["O", 0.8293, 0.1003, 0.7928], ["La", 0.7396, 0.9926, 0.6612], ["O", 0.6569, 0.1565, 0.9862], ["La", 0.2442, 0.2989, 0.8931], ["O", 0.8745, 0.3846, 0.4819], ["La", 0.008, 0.299, 0.5847], ["O", 0.8467, 0.1164, 0.1896], ["N", 0.817, 0.0991, 0.4875], ["O", 0.5002, 0.2435, 0.1753], ["La", 0.8338, 0.5237, 0.6328], ["N", 0.6402, 0.1539, 0.3404], ["La", 0.4573, 0.2784, 0.3646], ["La", 0.4293, 0.3927, 0.0842], ["La", 0.5096, 0.1689, 0.7912], ["O", 0.5891, 0.9654, 0.8175], ["La", 0.486, 0.6999, 0.5618], ["N", 0.1433, 0.0015, 0.161], ["N", 0.1006, 0.6272, 0.9057], ["O", 0.7641, 0.6054, 0.2059], ["La", 0.2633, 0.7056, 0.8365], ["N", 0.0771, 0.5305, 0.2968], ["N", 0.4189, 0.8755, 0.5415], ["La", 0.2206, 0.8769, 0.5834], ["O", 0.8836, 0.6306, 0.4467], ["N", 0.3934, 0.4295, 0.2738], ["N", 0.1685, 0.8779, 0.8101], ["Zr", 0.2221, 0.0713, 0.3104], ["La", 0.7005, 0.2592, 0.1574], ["O", 0.8489, 0.3748, 0.9972], ["Zr", 0.7687, 0.0471, 0.331], ["La", 0.657, 0.7785, 0.1816], ["O", 0.896, 0.8995, 0.3462], ["O", 0.0013, 0.8943, 0.6287], ["La", 0.2685, 0.8619, 0.1634], ["O", 0.1464, 0.1331, 0.9066], ["O", 0.0815, 0.1263, 0.6279], ["La", 0.162, 0.5867, 0.0945], ["O", 0.6342, 0.2987, 0.7145], ["N", 0.5905, 0.6844, 0.3843], ["N", 0.8341, 0.6125, 0.8235], ["La", 0.4974, 0.9993, 0.4038], ["N", 0.2222, 0.3987, 0.0617], ["O", 0.5841, 0.9212, 0.0761], ["O", 0.1943, 0.3549, 0.5058], ["O", 0.6373, 0.5848, 0.6647], ["La", 0.0058, 0.0232, 0.795], ["N", 0.8943, 0.3668, 0.7283], ["La", 0.1995, 0.5149, 0.611], ["N", 0.1697, 0.948, 0.4127], ["N", 0.3489, 0.0453, 0.7372], ["O", 0.3863, 0.2943, 0.7129], ["N", 0.3546, 0.9482, 0.9944], ["La", 0.1927, 0.3755, 0.297], ["La", 0.8863, 0.4888, 0.3139], ["N", 0.1147, 0.1956, 0.2958], ["La", 0.7511, 0.7682, 0.4357], ["La", 0.7162, 0.2688, 0.4863], ["O", 0.3782, 0.0061, 0.2441], ["La", 0.7733, 0.272, 0.8464], ["O", 0.4607, 0.7816, 0.764], ["La", 0.9818, 0.7363, 0.7782], ["La", 0.7529, 0.5448, 0.0206], ["Zr", 0.2511, 0.0007, 0.8812], ["O", 0.2009, 0.6977, 0.5315], ["La", 0.0669, 0.694, 0.3969], ["O", 0.4072, 0.225, 0.9534], ["O", 0.5514, 0.397, 0.4839], ["O", 0.5637, 0.0577, 0.6023], ["O", 0.6264, 0.6924, 0.9966], ["O", 0.7284, 0.3772, 0.3083], ["La", 0.9951, 0.0102, 0.474], ["O", 0.612, 0.4413, 0.0987], ["O", 0.8068, 0.849, 0.1027], ["O", 0.6675, 0.8227, 0.6071], ["La", 0.5117, 0.4406, 0.6698], ["La", 0.7587, 0.9843, 0.97], ["La", 0.2626, 0.1932, 0.6114], ["O", 0.3619, 0.5689, 0.6829], ["Zr", 0.4722, 0.9386, 0.6879], ["O", 0.9527, 0.0066, 0.9923], ["O", 0.3362, 0.1427, 0.4325], ["La", 0.041, 0.1482, 0.1132]]}, "run_times": ["r²SCAN and HSE06 on the channel's crystal in our DFT code (4 atoms): 11 s on 16 vCPUs (Intel Xeon).", "melt, quench and vibrations of the glass with PET-MAD, 6 runs (94 atoms): 855 to 1,667 s each on 4 vCPUs (AMD EPYC, Intel Xeon).", "r²SCAN relaxation of the glass in our DFT code, 6 runs (94 atoms): 215 to 1,135 s each on 16 vCPUs (AMD EPYC, Intel Xeon).", "levels of the glass in our DFT code, once with HSE06 and twice with dielectric-dependent PBE0, 6 runs (94 atoms): 375 to 855 s each on 16 vCPUs (AMD EPYC, Intel Xeon).", "melt and quench of the insulator on the channel with PET-MAD, 10 runs (272 atoms): 730 to 1,645 s each on 16 vCPUs (AMD EPYC, Intel Xeon).", "r²SCAN relaxation of the stack in our DFT code, 10 runs (362 atoms): 528 to 1,368 s each on 16 vCPUs (AMD EPYC)."]}